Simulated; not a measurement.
{"formula": "HfNi6Ge4", "space_group": "P-6m2", "property": "optical response and colour of a metal", "method": {"name": "r²SCAN", "program": "dft", "known_error": "In our tests on 21 metals, its reflectance near 633 nm missed the measured one by 4 percentage points in the median, but by 19 to 28 in copper, TiN and AuAl₂, and in an earlier test by 38 in VN."}, "notes": ["The spectrum is that of independent particles, without local fields or spin–orbit coupling. The free electrons' damping isn't calculated, but taken as 0.1 eV. The transitions between bands are smeared by 0.1 eV, and their lifetimes, which would smooth peaks and dips, are left out.", "A reflectance is a flat surface's at normal incidence, and the colour is that of its mirror reflection in daylight. They and ε are means over polarisations. The film is free-standing and has that mean ε, and the sunlight is AM1.5G. The sphere is far smaller than the wavelength, and a value for a range is a mean over photon energy.", "The lowest plasmon is taken as the first energy at which ε₁ rises through zero with an ε₂ under 2, or under 5 if that zero is sharp. The strongest peak of energy loss can lie far higher. Over 8 eV ε₁ often grazes zero, so the plasmon can be many eV wide, and another zero could have counted. Its energy hasn't been tested against measurement."], "structure": {"cell": {"a": 6.747, "c": 3.617}, "sites": [["Hf", "1a", 0, 0, 0], ["Ni", "3j", 0.5358, 0.4642, 0], ["Ni", "3k", 0.2016, 0.7984, 0.5], ["Ge", "1c", "1/3", "2/3", 0], ["Ge", "3k", 0.8118, 0.1882, 0.5]], "relaxed_in": "r²SCAN", "starting_structure": "a calculated one from the Alexandria database"}, "values": {"unscreened_plasma_energy_of_free_electrons_eV": 2.86, "least_unscreened_plasma_energy_over_polarisations_eV": 2.72, "polarisation_of_plasmon_and_onset": "along c", "lowest_plasmon_eV": 18.67, "interband_onset_eV": null, "reflectance_percent": {"450 nm": 45, "550 nm": 51, "633 nm": 52, "650 nm": 52}, "permittivity_at_633_nm": {"ε1": 3.8, "ε2": 21}, "interband_ε2": {"0.5 eV": 48, "0.75 eV": 43, "1 eV": 29, "1.25 eV": 32, "1.5 eV": 25, "2 eV": 22, "3 eV": 16, "5 eV": 11}, "colour_CIELAB": {"L*": 76, "a*": 2, "b*": 5, "C*": 6}, "sunlight_absorbed_by_an_opaque_piece_percent": 46, "daylight_through_a_10_nm_film_percent": 25, "width_of_hyperbolic_range_eV": 0.0, "absorption_of_a_small_sphere_in_water_um2_per_um3": {"400 to 700 nm": 14, "700 to 1350 nm": 4.9}, "mean_interband_ε2_from_800_to_2500_nm": 35}, "ground_state": {"method": "r²SCAN", "program": "dft", "energy_above_hull_meV_per_atom": 33, "magnetic_order": "none"}, "notes_on_the_results": {"notes": ["The free electrons' plasma energy is 2.86 eV (2.7 across c and 3.1 along c). The plasmon is given for light polarised along c, where the crystal conducts best. That polarisation's ε₁ first rises through zero at 0.44 eV, but with an ε₂ of 48 that is too damped to count as a plasmon. The lowest zero that is sharp, or has little loss, is the plasmon at 18.67 eV.", "For light polarised along c, the ε₂ of the transitions between bands is already over 1 at 0.3 eV, the lowest energy that is looked at, so no onset is given. A clear window, in which it stays under 1 just above the plasmon, is looked for only where the plasmon lies under 5 eV.", "The absorption of a small sphere of it in water has no strong, clear peak between 0.5 and 5 eV, but rises to 45 μm² per μm³ by 5 eV. The sphere's plasmon needs ε₁ near −3.5 and a small ε₂.", "From 4.82 eV to 5.42 eV, ε₁ is negative for one polarisation and positive for another, and that is the widest of several such stretches. But to count as hyperbolic it has to be larger in size than ε₂ in both, and no such range is 0.05 eV wide. Within that stretch it comes nearest at 5.28 eV, where ε is −1.0 + 9.9i across c and 1.5 + 10i along c."]}, "run_times": {"this_property": ["r²SCAN single point with independent-particle optics (11 atoms, 588 k-points, 178 bands, k·p interpolation between the k-points): 2.4 min on 4 vCPUs (AMD EPYC)."]}}